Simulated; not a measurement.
{"formula": "Ba6NiAg", "space_group": "P-31c", "property": "magnetic moments under pressure", "method": {"name": "r²SCAN, from cells of slightly less and more volume with the shape and atoms relaxed, at 0 K", "program": "dft", "known_error": "In our tests of r²SCAN on three strongly magnetic metals, the net moment's fall with pressure was within 12% of the measured one in two of them, but three times too small in YFe₂, and in 29 crystals whose d ln m/d ln V was 1 or more, another meta-GGA found no magnetic order in half, and typically differed by a factor of two in the rest."}, "notes": ["The remaining notes are on the crystal's structure and ground state.", "r²SCAN can give a metal moments that are too large, or that the real one lacks, and can choose the wrong order."], "caution": "The crystal's structure or ground state is in some doubt; see the notes after the results.", "structure": {"cell": {"a": 7.954, "c": 15.245}, "sites": [["Ba", "12i", 0.0005, 0.319, 0.6194], ["Ni", "2b", 0, 0, 0], ["Ag", "2c", "1/3", "2/3", 0.25]], "relaxed_in": "r²SCAN", "starting_structure": "a calculated one from the Alexandria database"}, "values": {"log_moment_slope_with_log_volume": 0.44, "hydrostatic_bulk_modulus_GPa": 11.7}, "ground_state": {"method": "r²SCAN", "program": "dft", "energy_above_hull_meV_per_atom": 32, "magnetic_order": "ferrimagnetic", "kind_of_order_is_decided_in_this_method": false}, "notes_on_the_results": {"notes": ["With 2% less and more volume (steps of 0.02 in ln V), and the shape and atoms relaxed, in the same magnetic order, the pressure changes by +0.24 and −0.23 GPa, which is a bulk modulus of 11.7 GPa. Each 1% of volume changes a by 0.35% and c by 0.31%.", "The integral of the spin density's size, which is 0.35 μB per atom, changes by −0.99% when squeezed and by +0.78% when stretched, so d ln m/d ln V is 0.44. The net moment changes by +0.012 and −0.011 μB per formula unit.", "The remaining notes are on the crystal's structure and ground state.", "In its magnetic order, a distortion shifts atoms by up to 0.02 Å, which is averaged out in the structure that is given."]}, "run_times": {"this_property": ["r²SCAN relaxation in a fixed cell, 5 runs (32 atoms, 75 k-points, spin-polarised): from 5.6 min to 11 min (both of those: 3 steps) on 16 vCPUs, summing to 38 min."]}}